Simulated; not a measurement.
{"formula": "Ca(HF2)2", "space_group": "Fddd", "property": "large polarons", "method": {"name": "r²SCAN, by Fröhlich's model and Feynman's solution of it, from the band masses, the Born charges and the vibrations at Γ", "program": "dft", "known_error": "In our tests on six simple semiconductors and halides, the electrons' coupling lay within 20% of the value that follows from measurements in five (listed by Devreese, arXiv:cond-mat/0004497) and was half of it in CuCl (whose measured phonon we took from memory), and holes, edges of d or f bands and compounds of Pb, Bi or Po weren't tested."}, "notes": ["Masses are in electron masses, at the polar phonons' energy from each band edge, and α is the Fröhlich coupling. The model leaves out short-range forces, which can trap a carrier whatever its α.", "The remaining notes are on the crystal's structure and ground state.", "The gap of a halide in r²SCAN is typically 25 to 35% too narrow, by our tests."], "caution": "Some of these results are doubtful; see the notes after them.", "values": {"electron_frohlich_coupling": 3.9, "electron_polaron_binding_meV": 387, "electron_polaron_mass_m_e": 1.4, "hole_frohlich_coupling": 12.6, "hole_polaron_binding_meV": null, "hole_polaron_mass_m_e": null, "mean_longitudinal_polar_phonon_meV": 94}, "structure": {"origin_choice": 2, "cell": {"a": 5.543, "b": 10.102, "c": 10.517}, "sites": [["Ca", "8a", 0.125, 0.125, 0.125], ["H", "16g", 0.125, 0.125, 0.5053], ["F", "32h", 0.0359, 0.3054, 0.9932]], "relaxed_in": "r²SCAN", "starting_structure": "a calculated one from the Materials Project"}, "ground_state": {"method": "r²SCAN", "program": "dft", "energy_above_hull_meV_per_atom": 0, "magnetic_order": "none"}, "notes_on_the_results": {"notes": ["ε∞ is 2.00 and ε₀ is 10.0, and 1/ε∞ − 1/ε₀, as a mean over directions, is 0.390. The longitudinal polar modes that screen most lie between 46 and 237 meV. One mean stands for them only roughly.", "Electrons, at Γ: the conductivity mass is 0.58, and α uses ⟨√m⟩² = 0.58. Summed over the polar modes, α is 3.90, and with a mean phonon of 94 meV the length √(ħ/2mω) is 8.3 Å. The polaron is bound by 387 meV, and its mass is 1.4.", "Holes, at Γ: the conductivity mass is 5.8, and α uses ⟨√m⟩² = 6.1. Summed over the polar modes, α is 12.64, and with a mean phonon of 93 meV the length √(ħ/2mω) is 2.6 Å. The polaron is bound by 1840 meV, and its mass is 2600. The polaron's binding and mass count as no value, since so strongly coupled a carrier may well trap itself and hop, which a large polaron's model doesn't describe."]}, "run_times": {"this_property": ["r²SCAN DFPT Γ-point phonons, permittivity and Born charges with their ground state (14 atoms, 4×4×4 k-mesh, further k-points of its own for the field's response): 12 s on 16 vCPUs (AMD EPYC).", "r²SCAN single point with band energies (14 atoms, 4×4×4 k-mesh, bands at 56 k-points): 6 s on 4 vCPUs (AMD EPYC).", "Together these used 3.6 vCPU-minutes."]}}